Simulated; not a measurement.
{"formula": "ScNi15Al4", "space_group": "P4/mmm", "property": "magnetocrystalline anisotropy and orbital moments", "method": {"name": "r²SCAN with spin–orbit coupling, in the projected form, by second variation, summed by tetrahedra, without the spins' canting", "program": "dft", "known_error": "On 20 ferromagnetic metals in our tests, given their measured structures and orders, it had the measured easy direction for 16 and the anisotropy constant within a factor of two for 10, but another order can reverse its sign. r²SCAN has no unique form for spins that can tilt. On 60 random magnets with small cells, in the DFT code but with smearing, older PAW data and coarser k-meshes, the spin–orbit part in its multicollinear form, which we trust less, differed from the projected form's by a median of 21%, and had the other sign for 6."}, "notes": ["These values belong to the calculated collinear order, which may well not be the real one, and another order would have others.", "The anisotropy is for 0 K, and includes the dipolar energy. We haven't tested the orbital moments against measurements.", "An element's sites are numbered as they come in the structure."], "caution": "The crystal's structure or ground state is in some doubt; see the notes after the results.", "structure": {"cell": {"a": 3.566, "c": 17.681}, "sites": [["Sc", "1a", 0, 0, 0], ["Ni", "1c", 0.5, 0.5, 0], ["Ni", "2e", 0, 0.5, 0.5], ["Ni", "2h", 0.5, 0.5, 0.2051], ["Ni", "2h", 0.5, 0.5, 0.4016], ["Ni", "4i", 0, 0.5, 0.108], ["Ni", "4i", 0, 0.5, 0.303], ["Al", "2g", 0, 0, 0.2053], ["Al", "2g", 0, 0, 0.4016]], "relaxed_in": "r²SCAN", "starting_structure": "a calculated one from the Alexandria database"}, "values": {"anisotropy_constant_MJ_per_m3": -0.022, "anisotropy_energy_meV_per_magnetic_atom": -0.0021, "easy_plane_at_right_angles_to": "c", "direction_is_clear_of_the_k_point_error": true, "field_that_turns_it_out_of_the_plane_T": 0.25, "spin_magnetisation_T": 0.22, "orbital_moments_μB": {"spins along c": {"Ni1": 0.011, "Ni2": 0.021, "Ni3": 0.021, "Ni4": 0.019, "Ni5": 0.021, "Ni6": 0.022}, "spins along a": {"Ni1": 0.013, "Ni2": 0.019, "Ni3": 0.025, "Ni4": 0.022, "Ni5": 0.019, "Ni6": 0.018}}}, "ground_state": {"method": "r²SCAN", "program": "dft", "energy_above_hull_meV_per_atom": 8, "magnetic_order": "ferromagnetic", "kind_of_order_is_decided_in_this_method": false}, "notes_on_the_results": {"notes": ["Spin–orbit coupling is added to the collinear state by second variation. In r²SCAN the spin moments within atomic spheres are Sc −0.08, Ni1 0.21, Ni2 0.36, Ni3 0.40, Ni4 0.37, Ni5 0.34, Ni6 0.36, Al1 −0.03, Al2 −0.03 μB.", "The spins lie in the plane at right angles to c. Along c they cost 0.0021 meV per magnetic atom more, so K = −0.0222 MJ/m³, to within about 0.0075 from the k-points and how they are summed.", "In meV per magnetic atom, the energy along a less that along c is made of −0.0012 from spin–orbit coupling in second variation with smearing, −0.0008 from removing the smearing and −0.0001 from the dipolar fields between the atoms (without a sample's shape). Half the change in each element's spin–orbit energy is Sc +0.0000, Ni −0.0013, Al +0.0000. That splits what two elements cause together equally between them, and would add up to the first part if second order were exact. The shares leave out what removing the smearing adds, so they are at best a rough guide to which element causes the anisotropy.", "Orbital moments are means over a site's atoms, projected on orthogonalised (Löwdin) atomic orbitals, in second variation, and positive where parallel to the atom's spin.", "As a magnet it has no easy axis, and so no magnetic hardness.", "The dipolar part is summed over the spin density of the run without spin–orbit coupling. It leaves out each atom's field on itself, taking an atom to be all the points that lie nearest to it.", "In its projected form, r²SCAN sees the spin density only along the direction that is being tested, so a tilt of the spins away from that direction has no exchange field. Symmetry lets the spins cant when they lie along some of these directions. The projected form leaves out the energy of that canting, which can exceed the whole anisotropy, and reverse its sign.", "The finest k-mesh has 2,904 points. The directions' energies are summed on it by tetrahedra, which have no smearing but converge more slowly with the k-mesh. The density, the spin and orbital moments and the elements' shares have a Gaussian smearing of 0.1 eV. The PAW data and the cutoff, of 528 eV, are the defaults of the DFT code.", "The remaining notes are on the crystal's structure and ground state.", "The magnetic order is undecided, since the lowest states are too close to rank with confidence. DFT often gives a metal weak moments that the real one lacks, so this one's may not be real."]}, "run_times": {"this_property": ["r²SCAN single point (20 atoms, 363 k-points, spin-polarised): 32 s on 8 vCPUs (Intel Xeon).", "NumPy and SciPy, dipolar sum over the spin density: 7 s on 8 vCPUs (Intel Xeon).", "r²SCAN single point with force-theorem magnetic anisotropy, continued from the converged state (20 atoms, 363 k-points, 2,904-point k-mesh for the non-self-consistent bands, spin-polarised): 6.3 min on 8 vCPUs (Intel Xeon).", "Together these used 56 vCPU-minutes."]}}